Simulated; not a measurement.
{"formula": "Mg2SeS", "space_group": "P3m1", "property": "point defect", "of": {"defect": "F on Se's site"}, "method": {"name": "r²SCAN supercell at one k-point, searched from several starting structures in PBEsol, corrected for its size, and set against HSE06's band edges", "program": "VASP 6.6.1, with our DFT code for the band edges and the permittivity, and pydefect 0.10.1 for the correction"}, "notes": ["Charges from +1 to −1 were calculated, in a supercell of 48 atoms whose images lie 10.6 Å apart. There, at one mean-value k-point, away from Γ, VASP relaxed eleven defect structures with PBEsol, and then, with r²SCAN, the best at each charge that the defect held. A relaxation stops, often at its first step in the second functional, once it is predicted to gain under 4 meV more in the first or 8 meV in the second, and that gain is counted. One that runs out of steps may have up to 50 meV left. The size correction (after Kumagai and Oba) uses a static permittivity of 6.4 to 7.0 by axis.", "Aligned by the mean electrostatic potential, HSE06's valence-band top lies 0.37 eV below r²SCAN's, and its conduction-band bottom 0.04 eV below r²SCAN's, whose gap is 3.52 eV with the supercell's settings. Unless it is said below, a deep level stays put while those edges move, so its depth changes by that edge's shift.", "The remaining notes are on the crystal's structure and ground state.", "The gap in r²SCAN is typically 20 to 30% too narrow, by our tests."], "caution": "Some of these results are doubtful; see the notes after them.", "values": {"host_band_gap_eV": 3.86, "stable_charges": [1, -1], "further_charges_may_be_stable": true, "transition_levels": [{"charges": "+1/-1", "above_valence_band_eV": 3.43, "below_conduction_band_eV": 0.43}], "formation_energy_with_fermi_level_at_valence_band_top_eV": {"+1": -1.56, "-1": 5.3}, "formation_energy_with_fermi_level_in_mid_gap_eV": 0.37, "growth_for_these_energies": {"favours_the_defect": "most", "chemical_potentials_from_elements_at_0_K_eV": {"F": -5.75, "Se": -2.95}, "in_equilibrium_with": ["the phases into which the crystal would decompose, in its place", "elemental Mg", "solid MgSe from the Materials Project", "solid MgF₂ from the Materials Project"]}}, "structure": {"cell": {"a": 4.123, "c": 6.64}, "sites": [["Mg", "1a", 0, 0, 0], ["Mg", "1b", "1/3", "2/3", 0.4769], ["Se", "1a", 0, 0, 0.6111], ["S", "1b", "1/3", "2/3", 0.1073]], "relaxed_in": "r²SCAN", "starting_structure": "a calculated one from the Open Quantum Materials Database"}, "ground_state": {"method": "r²SCAN", "program": "our DFT code", "energy_above_hull_meV_per_atom": 21, "magnetic_order": "none"}, "notes_on_the_results": {"notes": ["The level (+1/−1) is where those two charges cross, but the charge 0 may be stable between them, since the search for a trapped electron found only one that has at most a quarter of its orbital on any one atom, and whose depth this method can't give. Such a carrier can still be a small polaron that one atom shares with its neighbours. By r²SCAN or r²SCAN+rVV10, with the self-interaction taken out, most that we examined had over two thirds of their orbital on seven atoms. The charge of −1 may not be stable at all, since the state at a charge of 0 may lie lower.", "At a charge of +1, it has 3 Mg at 2.11 Å, where Se had 4 Mg at 2.54 to 2.58 Å (of which 1 Mg is now 4.41 Å away), and lies 0.7 Å off the site, and one Mg atom has moved 1.1 Å away from the defect's site. At a charge of −1, it has 3 Mg at 1.95 to 2.17 Å, where Se had 4 Mg at 2.54 to 2.58 Å (of which 1 Mg is now 3.41 Å away), and lies 1.2 Å off the site.", "These energies put the crystal 21 meV per atom above its competing phases of other formulas, which is within the functional's error, so it is taken as level with them, which narrows the chemical potentials' range or fixes them.", "These further numbers aren't settled. A state at a charge of 0 isn't counted, since a carrier might trap itself more deeply. If it is counted, then by r²SCAN's own states, at +1, 0 and −1, the metastable (+1/0) lies 0.38 eV below the conduction-band bottom. At a charge of 0 the search for a trapped electron found one that is bound by 0.71 eV, but only 18% of it lies on its leading atom. The distortion that traps the electron costs 1.58 eV, so that its light would peak at 1.57 eV.", "F₂ is taken as no richer than at 1000 K and 1 bar, and all else is at 0 K. With the Fermi level less than 1.56 eV above the valence-band top its energy is below zero, so it would form until it had pushed the Fermi level back.", "Only the nearest neighbours are listed, so longer bonds may be left out. HSE06 often makes so wide a gap too narrow, by a few tenths of an eV or, in the widest, by over 2 eV, so levels may lie further from one edge or both than is given, and one just inside the true gap may be missed. The edges' error also passes into the formation energies of charged states, and of those with a shallow or localised carrier."], "on_the_method": {"known_error": "Twenty donors' levels were 0.15 eV from measured ones on average, but the seven deeper than 0.1 eV were 0.4 off and the worst 1.4; formation energies were 0.5 eV off for Schottky and Frenkel pairs, nearly all in halides, and a like calculation of neutral oxygen vacancies was 0.8 eV off."}}, "run_times": {"this_property": ["Our DFT code, r²SCAN single point (4 atoms, 144 k-points): 3 s on 4 vCPUs (AMD EPYC).", "Our DFT code, HSE06 single point with band energies (4 atoms, 75 k-points, bands at 1 k-point): 10 s on 16 vCPUs (AMD EPYC).", "Our DFT code, r²SCAN single point with band energies (4 atoms, 240 k-points, bands at 4 k-points): 6 s on 4 vCPUs (AMD EPYC).", "Our DFT code, r²SCAN DFPT Γ-point phonons, permittivity and Born charges with their ground state (4 atoms, 144 k-points, further k-points of its own for the field's response): 18 s on 4 vCPUs (AMD EPYC).", "pydefect, finite-size charge corrections, 13 runs: 2 to 3 s each on 4 vCPUs (AMD EPYC), summing to 29 s.", "Its runs, timed or not, include those on the perfect crystal, and any on an element, but not those behind its hull of competing phases."]}}